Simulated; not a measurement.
{"material": "amorphous SiO₂/largely crystalline HfO₂ with an oxide layer of 75% Ge and 25% Nb", "family": "dipole layers between amorphous silica and largely crystalline hafnia", "design": {"dopant": "Nb", "codopant": "Ge", "share": 75}, "added_cations_1e14_per_cm2": {"Ge": 5.44, "Nb": 1.81}, "method": "Learned potentials made this structure. NEP89 quenched the two films, and PET-MAD relaxed them, and then, with every mass set to 25 u, melted the middle of the stack at 5000 K, held it at 3200 K for 4.5 ps, cooled it to 1400 K in 9 ps and then to 100 K, and relaxed it. r²SCAN at 500 eV (PAW, Γ point, dipole correction) then relaxed it for up to 12 steps, towards 0.12 eV/Å. Atoms tagged 0 stayed where the potentials put them, and those tagged 2 moved as one body. The undoped stacks' and crystalline oxides' values were calculated beforehand in the DFT code, with the same PAW files. A threshold shift is the vacuum step of a blank, which is the same stack with a layer of HfO₂, less this stack's.", "check_against_measurements": "This method missed its check: for six elements, differences between mean shifts were 0.32 V off, where 0.25 was allowed and predicting no change gives 0.44. That supports a large change's direction, and not its size. The other quantities are unchecked. No measured shift was compared for Ge. No measured shift was compared for Nb.", "limits": "There is no silicon channel, gate metal or fixed charge, and the layer was put at the interface by hand. The potentials have no explicit long-range electrostatics. PET-MAD's energies favour large dipoles more than r²SCAN's do, so it probably exaggerates differences between layers. The slab's free faces can set its gap. The melt's height is fixed by an assumed volume for each oxide, which the added thickness mostly repeats.", "note": "This is one small glass. Its step scatters from glass to glass by 0.6 to 1.2 V, depending on the layer, so only the mean of many is a prediction. A state's shares are as the DFT code divides it among the atoms, and another division would give other shares.", "zero_of_the_shifts": "The blank only adds HfO₂ to HfO₂, which should shift nothing, yet its vacuum step lies 0.26 ± 0.05 V from that of the stack with no layer, for an unknown cause. So the zero of these shifts is unsure by about that much, and those from the blank were mostly more negative than the measured ones. This layer's mean shift is negative from the blank and positive from the stack with no layer, so the calculation doesn't show which way it moves a threshold.", "threshold_shift_of_all_cells_V": {"mean": -0.084, "standard_error": 0.078, "cells": 128, "mean_from_the_stack_with_no_layer": 0.18}, "r2SCAN": {"vacuum_step_hafnia_less_silica_eV": -3.333, "slab_gap_eV": 0.209, "highest_filled_state_shares": {"O": 0.94, "Si": 0.06, "Hf": 0.0, "Ge": 0.0, "Nb": 0.0}, "lowest_empty_state_shares": {"O": 0.35, "Si": 0.0, "Hf": 0.06, "Ge": 0.05, "Nb": 0.54}, "threshold_shift_V": 1.673, "largest_force_left_eV_per_angstrom": 0.099, "dopants": {"Ge": {"effective_coordination_number": 4.2, "oxygen_bond_angstrom": 1.785, "share_of_its_oxygens_on_Si": 0.27, "share_of_its_oxygens_on_Hf": 0.55}, "Nb": {"effective_coordination_number": 5.01, "oxygen_bond_angstrom": 1.931, "share_of_its_oxygens_on_Si": 0.11, "share_of_its_oxygens_on_Hf": 0.67}}, "Si_O_Si_bridges": 43, "oxygens_on_one_Si": 10, "O_O_bonds": 0}, "structure_from_the_learned_potentials": {"cell_angstrom": [10.5, 10.5, 29.0], "elements": "O O O O O O Si O O O O Si O Si O O O O O O Si Si O O O Si O O Si Si O O Si O O O Si Si O O O Si O Si O Si O O O O O Si Si Si O O Si Si O Si O Si O Si O O O Si O O O Si O Hf Hf O O Hf O Hf Hf O O Hf O O Hf O O O O O Hf Hf Hf O O O O O O Hf O Hf O O O Hf O Hf O Hf Hf Hf O O Hf O O O O O O Hf O O O O O O O O Hf O O O Hf Hf O O Hf Hf O O O O O O O Ge O O Nb Ge Ge Nb Ge O O Ge O O O O O Ge O O O", "tags": "0111001010010010101010111001010000101100101101000110011100100100110111011222112211222222211111112221222212221112211111212111122211211221212221111111111111111111111111111", "positions_angstrom": [[5.513, 0.102, 5.444], [9.492, 0.656, 9.682], [7.488, 5.246, 11.168], [6.168, 7.156, 10.236], [1.048, 9.253, 6.208], [4.401, 6.578, 8.333], [4.371, 3.638, 9.617], [0.268, 1.223, 5.403], [7.071, 4.26, 18.399], [9.171, 1.807, 7.389], [7.974, 6.078, 5.275], [4.712, 2.071, 12.391], [6.774, 4.021, 6.253], [9.333, 6.546, 8.017], [7.926, 2.438, 10.811], [2.059, 8.61, 8.522], [8.155, 10.479, 11.977], [5.366, 3.629, 8.335], [9.27, 6.64, 9.622], [2.837, 3.448, 8.895], [5.04, 7.737, 9.258], [8.251, 4.642, 6.054], [4.78, 4.969, 10.491], [10.12, 5.551, 11.772], [4.847, 3.186, 13.614], [6.03, 10.327, 8.458], [4.247, 4.987, 6.29], [6.692, 0.216, 9.869], [10.263, 1.562, 8.542], [2.311, 8.557, 10.165], [8.074, 7.434, 7.462], [4.642, 2.486, 6.036], [9.298, 1.867, 5.769], [9.106, 3.44, 5.332], [0.946, 0.893, 13.107], [2.879, 0.58, 5.943], [6.872, 10.385, 12.971], [1.21, 5.841, 11.615], [4.71, 0.629, 7.918], [7.489, 8.835, 5.348], [3.41, 1.118, 12.631], [4.408, 0.924, 6.328], [1.598, 7.299, 10.973], [2.015, 0.807, 11.858], [7.22, 0.104, 7.405], [5.656, 3.81, 14.901], [5.75, 8.758, 8.221], [9.016, 5.047, 7.443], [2.831, 7.26, 6.387], [1.695, 2.042, 10.893], [1.949, 9.917, 11.007], [1.318, 0.357, 6.324], [1.547, 7.996, 7.114], [1.573, 3.293, 9.887], [2.326, 8.175, 16.997], [1.702, 4.706, 10.621], [7.268, 7.373, 6.029], [4.265, 6.544, 6.711], [7.169, 9.823, 18.094], [5.257, 3.793, 6.722], [1.049, 0.831, 7.861], [5.965, 5.838, 11.161], [5.643, 7.14, 6.068], [7.098, 10.354, 5.793], [4.56, 2.548, 10.834], [3.924, 8.403, 10.231], [0.276, 7.023, 7.397], [8.078, 0.893, 10.564], [0.617, 9.642, 18.391], [0.228, 3.029, 9.067], [8.124, 0.929, 5.131], [8.799, 6.194, 11.1], [2.189, 4.841, 20.227], [0.401, 1.888, 23.438], [0.402, 7.143, 23.436], [5.654, 3.041, 23.86], [5.565, 7.23, 20.164], [5.622, 8.444, 18.663], [9.155, 8.292, 23.861], [9.152, 9.728, 22.332], [9.154, 3.354, 18.44], [9.232, 7.138, 19.989], [2.146, 8.29, 23.862], [7.401, 7.144, 23.441], [7.401, 0.639, 21.852], [3.901, 0.638, 21.85], [2.152, 4.477, 22.34], [5.652, 8.292, 23.869], [9.152, 5.85, 23.81], [1.492, 6.923, 15.174], [5.577, 4.728, 20.27], [0.099, 3.594, 14.476], [8.033, 0.348, 16.28], [0.41, 0.819, 19.636], [7.454, 0.79, 19.626], [9.084, 4.677, 20.091], [7.405, 3.365, 22.045], [3.902, 5.89, 21.854], [0.405, 5.881, 21.857], [2.425, 1.903, 19.219], [0.403, 3.356, 22.047], [3.901, 7.141, 23.441], [5.649, 0.601, 23.806], [2.15, 9.726, 22.331], [4.406, 6.869, 17.906], [0.401, 8.605, 22.038], [2.154, 5.848, 23.811], [5.653, 4.481, 22.335], [3.96, 4.122, 18.188], [3.936, 5.792, 19.719], [1.826, 5.481, 13.085], [5.651, 9.729, 22.337], [9.155, 4.479, 22.338], [7.316, 5.872, 19.769], [5.724, 10.028, 20.195], [2.152, 7.296, 19.573], [3.934, 0.727, 19.785], [5.518, 1.917, 19.076], [2.15, 3.038, 23.868], [7.91, 1.721, 17.82], [3.902, 3.364, 22.05], [0.246, 2.062, 18.046], [2.166, 4.785, 16.023], [1.959, 3.307, 17.679], [9.144, 1.933, 20.026], [9.15, 0.598, 23.805], [3.902, 8.612, 22.052], [0.401, 0.631, 21.853], [9.072, 9.945, 20.025], [9.222, 9.312, 16.622], [7.4, 5.891, 21.857], [2.029, 2.18, 16.015], [8.981, 8.49, 18.522], [9.152, 3.04, 23.865], [5.65, 5.85, 23.809], [3.865, 9.646, 18.46], [7.402, 1.895, 23.434], [0.438, 6.018, 19.678], [7.401, 8.612, 22.05], [2.15, 0.596, 23.803], [3.9, 1.891, 23.436], [3.539, 6.504, 16.06], [2.177, 10.022, 20.233], [9.571, 5.772, 14.49], [7.262, 7.333, 14.668], [7.191, 10.469, 14.58], [1.109, 10.144, 15.616], [10.03, 8.369, 14.398], [10.392, 7.262, 17.631], [1.046, 5.22, 14.638], [5.685, 2.829, 16.275], [4.943, 5.164, 15.422], [0.759, 1.341, 14.934], [8.804, 7.307, 13.854], [5.598, 3.362, 17.978], [0.516, 8.375, 16.102], [8.899, 4.142, 14.956], [8.507, 7.438, 12.144], [5.99, 9.029, 12.778], [2.218, 8.835, 18.677], [9.461, 1.433, 15.415], [4.453, 7.77, 14.867], [5.493, 6.241, 12.666], [0.489, 4.549, 18.311], [7.314, 7.287, 18.268], [5.761, 7.599, 13.733], [7.259, 3.946, 14.394], [5.988, 1.158, 12.597], [8.977, 4.112, 16.634]]}, "structure_after_r2SCAN": {"cell_angstrom": [10.5, 10.5, 29.0], "elements": "O O O O O O Si O O O O Si O Si O O O O O O Si Si O O O Si O O Si Si O O Si O O O Si Si O O O Si O Si O Si O O O O O Si Si Si O O Si Si O Si O Si O Si O O O Si O O O Si O Hf Hf O O Hf O Hf Hf O O Hf O O Hf O O O O O Hf Hf Hf O O O O O O Hf O Hf O O O Hf O Hf O Hf Hf Hf O O Hf O O O O O O Hf O O O O O O O O Hf O O O Hf Hf O O Hf Hf O O O O O O O Ge O O Nb Ge Ge Nb Ge O O Ge O O O O O Ge O O O", "tags": "0111001010010010101010111001010000101100101101000110011100100100110111011222112211222222211111112221222212221112211111212111122211211221212221111111111111111111111111111", "positions_angstrom": [[5.513, 0.102, 5.444], [9.511, 0.668, 9.685], [7.491, 5.186, 11.098], [6.149, 7.09, 10.2], [1.048, 9.253, 6.208], [4.401, 6.578, 8.333], [4.357, 3.584, 9.578], [0.268, 1.223, 5.403], [6.96, 4.246, 18.078], [9.171, 1.807, 7.389], [7.974, 6.078, 5.275], [4.642, 2.019, 12.261], [6.774, 4.021, 6.253], [9.333, 6.546, 8.017], [7.944, 2.464, 10.918], [2.059, 8.61, 8.522], [8.129, 10.443, 11.916], [5.366, 3.629, 8.335], [9.293, 6.648, 9.612], [2.837, 3.448, 8.895], [5.037, 7.738, 9.248], [8.251, 4.642, 6.054], [4.752, 4.876, 10.51], [10.092, 5.658, 11.798], [4.724, 3.224, 13.377], [6.03, 10.327, 8.458], [4.247, 4.987, 6.29], [6.694, 0.258, 9.853], [10.263, 1.562, 8.542], [2.324, 8.605, 10.131], [8.074, 7.434, 7.462], [4.642, 2.486, 6.036], [9.298, 1.867, 5.769], [9.106, 3.44, 5.332], [0.816, 0.875, 12.904], [2.879, 0.58, 5.943], [6.789, 10.325, 12.785], [1.171, 5.921, 11.501], [4.71, 0.629, 7.918], [7.489, 8.835, 5.348], [3.321, 1.107, 12.563], [4.408, 0.924, 6.328], [1.577, 7.414, 10.997], [1.961, 0.877, 11.716], [7.22, 0.104, 7.405], [5.562, 3.847, 14.616], [5.75, 8.758, 8.221], [9.016, 5.047, 7.443], [2.831, 7.26, 6.387], [1.657, 2.226, 10.916], [1.939, 10.022, 10.845], [1.318, 0.357, 6.324], [1.547, 7.996, 7.114], [1.521, 3.39, 9.805], [2.247, 8.159, 16.704], [1.548, 4.893, 10.359], [7.268, 7.373, 6.029], [4.265, 6.544, 6.711], [7.069, 9.786, 17.778], [5.257, 3.793, 6.722], [1.049, 0.831, 7.861], [5.963, 5.756, 11.097], [5.643, 7.14, 6.068], [7.098, 10.354, 5.793], [4.525, 2.417, 10.701], [3.928, 8.406, 10.234], [0.276, 7.023, 7.397], [8.089, 0.972, 10.553], [0.539, 9.632, 18.068], [0.202, 3.056, 8.993], [8.124, 0.929, 5.131], [8.755, 6.185, 11.044], [2.071, 4.813, 19.846], [0.286, 1.879, 23.076], [0.286, 7.134, 23.074], [5.539, 3.032, 23.498], [5.462, 7.226, 19.824], [5.515, 8.412, 18.31], [9.04, 8.284, 23.499], [9.037, 9.719, 21.97], [9.037, 3.326, 18.104], [9.091, 7.117, 19.694], [2.031, 8.282, 23.5], [7.286, 7.135, 23.079], [7.286, 0.63, 21.49], [3.785, 0.63, 21.488], [2.036, 4.468, 21.978], [5.536, 8.283, 23.507], [9.036, 5.841, 23.448], [1.406, 6.95, 14.886], [5.459, 4.714, 19.924], [-0.005, 3.582, 14.198], [7.944, 0.31, 15.997], [0.311, 0.811, 19.28], [7.343, 0.762, 19.285], [8.964, 4.664, 19.752], [7.29, 3.356, 21.683], [3.786, 5.881, 21.492], [0.289, 5.873, 21.495], [2.288, 1.882, 18.924], [0.288, 3.347, 21.685], [3.786, 7.132, 23.079], [5.533, 0.592, 23.444], [2.035, 9.717, 21.969], [4.29, 6.849, 17.592], [0.286, 8.597, 21.676], [2.039, 5.84, 23.449], [5.538, 4.472, 21.973], [3.864, 4.091, 17.868], [3.816, 5.773, 19.362], [1.84, 5.406, 12.913], [5.536, 9.72, 21.975], [9.04, 4.47, 21.977], [7.203, 5.851, 19.415], [5.608, 10.015, 19.852], [2.057, 7.281, 19.266], [3.832, 0.721, 19.427], [5.404, 1.901, 18.733], [2.034, 3.029, 23.506], [7.789, 1.694, 17.524], [3.786, 3.355, 21.688], [0.135, 2.027, 17.687], [2.008, 4.813, 15.806], [1.848, 3.318, 17.377], [9.044, 1.91, 19.7], [9.035, 0.589, 23.443], [3.787, 8.603, 21.69], [0.286, 0.623, 21.491], [8.966, 9.923, 19.685], [9.153, 9.287, 16.349], [7.285, 5.882, 21.495], [1.961, 2.218, 15.716], [8.862, 8.443, 18.211], [9.036, 3.031, 23.503], [5.534, 5.841, 23.447], [3.766, 9.637, 18.124], [7.286, 1.886, 23.072], [0.307, 6.029, 19.287], [7.285, 8.604, 21.688], [2.035, 0.587, 23.441], [3.785, 1.882, 23.074], [3.427, 6.513, 15.744], [2.086, 9.998, 19.898], [9.484, 5.788, 14.372], [7.189, 7.377, 14.553], [7.035, 10.307, 14.414], [1.046, 10.176, 15.394], [9.978, 8.393, 14.149], [10.33, 7.233, 17.403], [0.918, 5.234, 14.399], [5.621, 2.821, 15.955], [4.83, 5.161, 15.202], [0.65, 1.374, 14.678], [8.714, 7.324, 13.714], [5.496, 3.346, 17.636], [0.458, 8.424, 15.828], [8.785, 4.112, 14.613], [8.356, 7.439, 12.03], [5.905, 8.981, 12.526], [2.131, 8.821, 18.37], [9.34, 1.394, 15.112], [4.393, 7.812, 14.66], [5.494, 6.168, 12.604], [0.332, 4.518, 17.982], [7.206, 7.249, 17.926], [5.72, 7.605, 13.552], [7.138, 4.015, 14.076], [5.892, 1.116, 12.572], [8.822, 3.991, 16.292]]}, "run_times": ["melt and quench of 2 cells with the learned potential PET-MAD, 64 runs (169 atoms): 3,325 to 6,371 s each on 4 vCPUs (AMD EPYC, Intel Xeon).", "r²SCAN relaxation, 128 runs (169 atoms): 109 to 1,990 s each on 16 vCPUs (AMD EPYC, Intel Xeon).", "HSE06 single point, 4 runs (169 atoms): 419 to 728 s each on 16 vCPUs (AMD EPYC, Intel Xeon)."]}